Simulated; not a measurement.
{"material": "amorphous SiO₂/largely crystalline HfO₂ with an oxide layer of 75% Zr and 25% P", "family": "dipole layers between amorphous silica and largely crystalline hafnia", "design": {"dopant": "P", "codopant": "Zr", "share": 75}, "added_cations_1e14_per_cm2": {"P": 1.81, "Zr": 5.44}, "method": "Learned potentials made this structure. NEP89 quenched the two films, and PET-MAD relaxed them, and then, with every mass set to 25 u, melted the middle of the stack at 5000 K, held it at 3200 K for 4.5 ps, cooled it to 1400 K in 9 ps and then to 100 K, and relaxed it. r²SCAN at 500 eV (PAW, Γ point, dipole correction) then relaxed it for up to 12 steps, towards 0.12 eV/Å. Atoms tagged 0 stayed where the potentials put them, and those tagged 2 moved as one body. The undoped stacks' and crystalline oxides' values were calculated beforehand in the DFT code, with the same PAW files. A threshold shift is the vacuum step of a blank, which is the same stack with a layer of HfO₂, less this stack's. In trials with P alone, no chain of bonds joined the silica to the hafnia in 3 of 16 cells. The shift of such a cell is that of two separate faces with the oxide between them, and not of a bonded gate stack.", "check_against_measurements": "This method missed its check: for six elements, differences between mean shifts were 0.32 V off, where 0.25 was allowed and predicting no change gives 0.44. That supports a large change's direction, and not its size. The other quantities are unchecked. No measured shift was compared for P. No measured shift was compared for Zr.", "limits": "There is no silicon channel, gate metal or fixed charge, and the layer was put at the interface by hand. The potentials have no explicit long-range electrostatics. PET-MAD's energies favour large dipoles more than r²SCAN's do, so it probably exaggerates differences between layers. The slab's free faces can set its gap. The melt's height is fixed by an assumed volume for each oxide, which the added thickness mostly repeats.", "note": "This is one small glass. Its step scatters from glass to glass by 0.6 to 1.2 V, depending on the layer, so only the mean of many is a prediction. A state's shares are as the DFT code divides it among the atoms, and another division would give other shares.", "zero_of_the_shifts": "The blank only adds HfO₂ to HfO₂, which should shift nothing, yet its vacuum step lies 0.26 ± 0.05 V from that of the stack with no layer, for an unknown cause. So the zero of these shifts is unsure by about that much, and those from the blank were mostly more negative than the measured ones. This layer's mean shift is negative from the blank and positive from the stack with no layer, so the calculation doesn't show which way it moves a threshold.", "threshold_shift_of_all_cells_V": {"mean": -0.114, "standard_error": 0.075, "cells": 125, "mean_from_the_stack_with_no_layer": 0.138}, "r2SCAN": {"vacuum_step_hafnia_less_silica_eV": -1.61, "slab_gap_eV": 4.31, "highest_filled_state_shares": {"O": 0.93, "Si": 0.0, "Hf": 0.02, "Zr": 0.05, "P": 0.0}, "lowest_empty_state_shares": {"O": 0.39, "Si": 0.0, "Hf": 0.61, "Zr": 0.0, "P": 0.0}, "threshold_shift_V": 0.555, "largest_force_left_eV_per_angstrom": 0.107, "dopants": {"P": {"effective_coordination_number": 3.98, "oxygen_bond_angstrom": 1.545, "share_of_its_oxygens_on_Si": 0.0, "share_of_its_oxygens_on_Hf": 0.5}, "Zr": {"effective_coordination_number": 4.85, "oxygen_bond_angstrom": 2.074, "share_of_its_oxygens_on_Si": 0.15, "share_of_its_oxygens_on_Hf": 0.62}}, "Si_O_Si_bridges": 46, "oxygens_on_one_Si": 4, "O_O_bonds": 0}, "structure_from_the_learned_potentials": {"cell_angstrom": [10.5, 10.5, 29.0], "elements": "O Si O O O Si Si Si Si O O Si O O Si O O Si O O O Si O O O O O Si Si Si O O O O O Si O Si O Si O O O Si Si O O O Si Si O O Si O Si O O O O O O Si O O Si O O O O O O Si Hf O O Hf O Hf O Hf O O Hf O Hf O O O O O Hf Hf Hf O O Hf O O O Hf O Hf O Hf O O O O Hf Hf Hf Hf O Hf O O O Hf O O O O O Hf O Hf O O O O Hf O O O O Hf O O O O O Hf O O O O O O O O O O Zr P P O O Zr O O Zr O Zr Zr O O O O Zr", "tags": "0001011010000111101011011110001101000101110000011001111010000110010101112222112111222211111122212211222211112211122221122121221111122111212222111111111111111111111111111", "positions_angstrom": [[9.705, 2.914, 5.086], [5.353, 4.503, 6.496], [2.316, 9.972, 5.61], [6.068, 3.397, 10.342], [0.91, 6.389, 7.426], [9.115, 5.962, 12.103], [4.586, 10.215, 12.231], [0.956, 6.766, 5.827], [1.601, 6.794, 12.927], [6.154, 0.969, 7.692], [7.594, 1.298, 5.524], [10.492, 2.656, 8.236], [0.578, 3.699, 7.14], [7.488, 8.532, 10.021], [4.694, 2.541, 10.696], [1.907, 7.478, 9.781], [1.95, 10.059, 10.099], [9.18, 1.547, 5.862], [5.494, 10.068, 9.766], [6.654, 5.392, 6.117], [1.101, 3.646, 11.531], [2.286, 8.66, 10.841], [1.204, 1.643, 8.614], [9.584, 3.615, 20.293], [9.367, 9.852, 12.474], [4.715, 1.293, 11.761], [9.069, 4.35, 11.853], [7.882, 5.614, 7.122], [3.874, 9.891, 6.147], [2.011, 6.292, 8.612], [0.053, 6.29, 12.823], [6.45, 6.084, 9.866], [5.508, 2.968, 5.979], [2.493, 5.836, 11.937], [10.183, 0.298, 5.513], [0.75, 9.684, 6.076], [4.953, 0.424, 5.444], [7.754, 7.035, 9.521], [9.308, 1.839, 7.461], [2.334, 4.532, 11.02], [9.985, 10.491, 9.866], [3.657, 3.646, 11.187], [0.666, 5.363, 5.004], [6.073, 1.426, 6.126], [3.725, 6.947, 6.309], [9.153, 5.271, 6.278], [5.13, 4.514, 8.118], [2.094, 4.911, 9.435], [10.069, 3.299, 11.18], [10.303, 4.247, 5.819], [4.221, 5.457, 5.852], [9.898, 3.323, 9.565], [0.87, 0.096, 9.042], [7.714, 0.554, 10.799], [6.309, 4.578, 9.246], [3.804, 10.355, 7.711], [9.783, 1.837, 11.771], [2.442, 7.147, 5.373], [4.506, 8.368, 6.072], [0.769, 9.697, 7.709], [0.193, 8.203, 5.61], [6.77, 9.771, 10.696], [6.137, 9.59, 12.229], [7.91, 7.113, 7.773], [4.909, 0.551, 8.661], [1.546, 8.281, 12.237], [7.689, 4.542, 8.344], [4.231, 1.851, 9.312], [3.37, 6.848, 7.906], [3.761, 9.091, 11.417], [8.959, 6.565, 10.544], [9.269, 0.402, 11.258], [0.893, 6.601, 23.558], [0.884, 2.598, 21.99], [0.893, 5.124, 22.174], [4.391, 1.347, 23.57], [9.708, 0.083, 16.698], [2.715, 10.33, 18.311], [2.642, 5.45, 23.99], [0.954, 2.733, 19.884], [5.506, 2.88, 16.128], [5.849, 6.604, 19.701], [6.14, 4.01, 22.464], [6.143, 0.198, 23.996], [0.889, 1.344, 23.57], [7.889, 10.377, 22.176], [8.21, 5.999, 19.154], [2.447, 1.363, 19.774], [2.615, 9.128, 20.306], [2.939, 9.904, 16.377], [6.307, 5.082, 18.51], [4.395, 2.374, 19.828], [7.891, 6.6, 23.56], [4.387, 7.847, 21.982], [0.891, 10.379, 22.168], [9.557, 5.056, 17.987], [2.64, 2.64, 23.944], [7.886, 2.6, 21.984], [2.643, 3.845, 20.313], [9.664, 10.081, 14.436], [6.143, 7.89, 23.938], [7.89, 1.348, 23.568], [4.392, 10.375, 22.181], [2.641, 4.008, 22.468], [0.933, 4.16, 18.324], [10.073, 1.495, 18.825], [6.167, 1.246, 20.093], [0.107, 6.784, 18.373], [6.14, 9.262, 22.466], [9.64, 9.264, 22.454], [6.13, 10.353, 18.435], [2.78, 5.072, 18.392], [6.325, 3.763, 20.273], [4.391, 6.594, 23.565], [2.634, 7.893, 23.935], [9.633, 2.644, 23.946], [7.886, 7.85, 21.975], [0.943, 7.939, 19.822], [5.613, 7.538, 14.802], [9.642, 5.455, 23.988], [4.39, 5.124, 22.175], [2.579, 6.552, 19.829], [9.641, 7.895, 23.925], [4.256, 7.786, 19.856], [4.387, 2.596, 21.985], [2.639, 9.261, 22.46], [4.416, 1.12, 18.271], [0.858, 0.594, 14.273], [3.467, 6.688, 17.428], [6.139, 9.063, 20.32], [7.753, 7.826, 19.865], [9.642, 0.2, 23.986], [6.141, 5.448, 23.988], [9.598, 8.651, 20.366], [5.916, 10.218, 16.411], [7.804, 2.458, 19.714], [2.636, 0.198, 23.989], [4.5, 4.056, 18.624], [7.89, 5.127, 22.173], [0.893, 7.849, 21.971], [6.138, 2.641, 23.939], [9.639, 4.012, 22.469], [7.863, 3.794, 18.052], [7.782, 4.119, 15.182], [7.881, 0.776, 14.715], [8.128, 8.581, 15.261], [4.218, 10.24, 13.805], [7.967, 6.357, 13.16], [0.927, 9.2, 18.269], [6.067, 5.828, 16.705], [9.701, 2.549, 16.564], [7.836, 8.875, 18.19], [9.747, 8.333, 16.997], [4.318, 3.563, 15.436], [10.36, 1.351, 17.282], [0.153, 8.563, 15.347], [7.453, 1.375, 17.947], [2.668, 0.605, 14.953], [3.343, 4.377, 16.363], [4.397, 9.103, 18.43], [7.449, 6.089, 15.112], [4.786, 4.695, 14.492], [4.042, 6.432, 15.518], [6.411, 9.469, 14.775], [1.396, 1.353, 17.151], [9.043, 6.26, 16.45], [2.419, 6.769, 14.335], [3.472, 2.483, 14.764], [7.566, 2.338, 16.037]]}, "structure_after_r2SCAN": {"cell_angstrom": [10.5, 10.5, 29.0], "elements": "O Si O O O Si Si Si Si O O Si O O Si O O Si O O O Si O O O O O Si Si Si O O O O O Si O Si O Si O O O Si Si O O O Si Si O O Si O Si O O O O O O Si O O Si O O O O O O Si Hf O O Hf O Hf O Hf O O Hf O Hf O O O O O Hf Hf Hf O O Hf O O O Hf O Hf O Hf O O O O Hf Hf Hf Hf O Hf O O O Hf O O O O O Hf O Hf O O O O Hf O O O O Hf O O O O O Hf O O O O O O O O O O Zr P P O O Zr O O Zr O Zr Zr O O O O Zr", "tags": "0001011010000111101011011110001101000101110000011001111010000110010101112222112111222211111122212211222211112211122221122121221111122111212222111111111111111111111111111", "positions_angstrom": [[9.705, 2.914, 5.086], [5.353, 4.503, 6.496], [2.316, 9.972, 5.61], [6.045, 3.43, 10.347], [0.91, 6.389, 7.426], [9.034, 5.96, 11.971], [4.459, 10.23, 12.078], [0.956, 6.766, 5.827], [1.452, 6.806, 12.883], [6.154, 0.969, 7.692], [7.594, 1.298, 5.524], [10.492, 2.656, 8.236], [0.578, 3.699, 7.14], [7.465, 8.538, 10.006], [4.665, 2.581, 10.654], [1.844, 7.485, 9.746], [1.788, 10.082, 10.156], [9.18, 1.547, 5.862], [5.412, 10.011, 9.742], [6.654, 5.392, 6.117], [1.051, 3.609, 11.528], [2.18, 8.657, 10.806], [1.204, 1.643, 8.614], [9.2, 3.55, 19.9], [9.148, 9.784, 12.206], [4.669, 1.312, 11.689], [9.001, 4.344, 11.789], [7.882, 5.614, 7.122], [3.874, 9.891, 6.147], [2.011, 6.292, 8.612], [-0.082, 6.3, 12.758], [6.439, 6.104, 9.848], [5.508, 2.968, 5.979], [2.373, 5.841, 11.928], [10.183, 0.298, 5.513], [0.75, 9.684, 6.076], [4.953, 0.424, 5.444], [7.738, 7.053, 9.478], [9.308, 1.839, 7.461], [2.272, 4.525, 11.021], [9.843, 10.58, 9.703], [3.617, 3.667, 11.163], [0.666, 5.363, 5.004], [6.073, 1.426, 6.126], [3.725, 6.947, 6.309], [9.153, 5.271, 6.278], [5.13, 4.514, 8.118], [2.061, 4.913, 9.437], [10.017, 3.289, 11.154], [10.303, 4.247, 5.819], [4.221, 5.457, 5.852], [9.886, 3.34, 9.542], [0.8, 0.116, 9.018], [7.56, 0.618, 10.669], [6.308, 4.594, 9.24], [3.804, 10.355, 7.711], [9.666, 1.823, 11.706], [2.442, 7.147, 5.373], [4.506, 8.368, 6.072], [0.769, 9.697, 7.709], [0.193, 8.203, 5.61], [6.71, 9.766, 10.651], [6.019, 9.597, 12.155], [7.91, 7.113, 7.773], [4.909, 0.551, 8.661], [1.445, 8.293, 12.203], [7.689, 4.542, 8.344], [4.231, 1.871, 9.272], [3.37, 6.848, 7.906], [3.682, 9.053, 11.296], [8.98, 6.554, 10.42], [9.121, 0.441, 11.094], [0.503, 6.506, 23.164], [0.495, 2.503, 21.596], [0.503, 5.029, 21.78], [4.001, 1.252, 23.176], [9.382, 0.007, 16.354], [2.345, 10.252, 17.973], [2.253, 5.355, 23.596], [0.566, 2.642, 19.5], [5.12, 2.865, 15.788], [5.516, 6.531, 19.421], [5.751, 3.915, 22.07], [5.753, 0.103, 23.602], [0.5, 1.248, 23.176], [7.499, 10.282, 21.782], [7.843, 5.934, 18.765], [2.067, 1.288, 19.421], [2.25, 9.034, 19.906], [2.565, 9.825, 16.038], [5.937, 5.027, 18.199], [4.021, 2.284, 19.455], [7.502, 6.504, 23.166], [3.998, 7.752, 21.588], [0.501, 10.284, 21.774], [9.195, 4.966, 17.623], [2.25, 2.545, 23.55], [7.496, 2.505, 21.59], [2.254, 3.764, 19.927], [9.393, 10.017, 14.166], [5.754, 7.795, 23.544], [7.5, 1.253, 23.174], [4.002, 10.28, 21.787], [2.251, 3.913, 22.074], [0.562, 4.066, 17.958], [9.705, 1.406, 18.461], [5.791, 1.177, 19.729], [-0.231, 6.674, 18.016], [5.751, 9.166, 22.072], [9.25, 9.169, 22.06], [5.76, 10.29, 18.096], [2.404, 4.974, 18.126], [5.967, 3.687, 19.9], [4.002, 6.499, 23.171], [2.245, 7.798, 23.541], [9.244, 2.549, 23.552], [7.497, 7.754, 21.581], [0.558, 7.859, 19.452], [5.38, 7.499, 14.516], [9.252, 5.36, 23.594], [4.0, 5.028, 21.781], [2.149, 6.451, 19.533], [9.252, 7.8, 23.531], [3.862, 7.656, 19.392], [3.998, 2.501, 21.591], [2.25, 9.166, 22.066], [4.031, 1.062, 17.898], [0.576, 0.531, 13.969], [3.382, 6.616, 17.393], [5.768, 8.998, 19.926], [7.367, 7.759, 19.483], [9.252, 0.105, 23.592], [5.752, 5.353, 23.594], [9.214, 8.595, 19.975], [5.554, 10.228, 16.087], [7.436, 2.386, 19.339], [2.247, 0.103, 23.595], [4.136, 3.974, 18.302], [7.501, 5.032, 21.779], [0.503, 7.754, 21.577], [5.748, 2.546, 23.545], [9.249, 3.917, 22.075], [7.477, 3.729, 17.674], [7.425, 4.076, 14.834], [7.573, 0.721, 14.41], [7.86, 8.542, 14.985], [4.011, 10.251, 13.624], [7.793, 6.388, 12.89], [0.568, 9.115, 17.902], [5.77, 5.784, 16.386], [9.339, 2.475, 16.208], [7.46, 8.798, 17.809], [9.406, 8.246, 16.655], [3.937, 3.587, 15.127], [10.007, 1.286, 16.92], [-0.134, 8.482, 15.035], [7.101, 1.31, 17.596], [2.362, 0.597, 14.673], [2.998, 4.408, 16.09], [4.037, 9.066, 18.058], [7.152, 6.054, 14.774], [4.423, 4.734, 14.216], [3.869, 6.448, 15.382], [6.154, 9.455, 14.506], [1.042, 1.308, 16.795], [8.719, 6.188, 16.096], [2.196, 6.802, 14.317], [3.063, 2.536, 14.451], [7.187, 2.308, 15.698]]}, "run_times": ["melt and quench of 2 cells with the learned potential PET-MAD, 64 runs (169 atoms): 2,249 to 5,240 s each on 4 vCPUs (AMD EPYC, Intel Xeon).", "r²SCAN relaxation, 126 runs (169 atoms): 118 to 813 s each on 16 vCPUs (AMD EPYC, Intel Xeon).", "HSE06 single point, 3 runs (169 atoms): 500 to 731 s each on 16 vCPUs (AMD EPYC)."]}